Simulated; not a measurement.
{"series": "Ions by the loss of O from WOBrₙ, in the gas", "what_changes": "the number of Br ligands, n", "about": "These values are gathered from the members' own records, and the series may have further members that aren't given here. A pair of members is compared in the methods that have both. The methods disagree on it if two put it in opposite orders, each by more than any stated margin, and it's otherwise too close to tell if one is within that margin. Signs are counted likewise. A percentage is null where the mean size is within the margin. Agreement between methods doesn't show that they're right.", "quantities": [{"quantity": "the threshold at 0 K of dissociative attachment, with the electron on what is lost, in eV", "methods_and_checks": ["A threshold is the least energy that an electron has to bring for the parts at rest, with no barrier or resonance calculated, and a negative one means that the step gives out energy. Single points in PySCF, in a triple-zeta basis with diffuse functions (quadruple zeta for CCSD(T)), on ωB97X-D3(BJ) structures, with a shared spin–orbit shift and, unless the value is vertical, zero-point energy. A member may never have been made. Each ion has the lowest form that any start reached. Other isomers weren't searched for, and may lie lower. Thresholds of attachment aren't checked against measurements."], "members": [{"member": "e⁻ + WO → W + O⁻", "note": "The methods disagree on the spin of WO: the singlet is lower in r²SCAN-D4, by up to 0.03 eV. The relaxed WO is taken as the triplet in every method. CCSD(T) is unsure, since its triples move it by 0.64 eV for this value. Its own record has more doubts.", "ωB97M-V": 5.84, "PBE0-D3(BJ)": 5.44, "r²SCAN-D4": 5.44, "B2GP-PLYP-D3(BJ)": 6.26, "CCSD(T)": 6.01}, {"member": "e⁻ + WOBr → WBr + O⁻", "ωB97M-V": 5.96, "PBE0-D3(BJ)": 5.95, "r²SCAN-D4": 6.15, "B2GP-PLYP-D3(BJ)": 6.38, "CCSD(T)": 6.2}, {"member": "e⁻ + WOBr2 → WBr2 + O⁻", "note": "The singlet of WOBr2 lies too close to its triplet to be sure of its spin.", "ωB97M-V": 6.1, "PBE0-D3(BJ)": 6.12, "r²SCAN-D4": 6.34, "B2GP-PLYP-D3(BJ)": 6.54, "CCSD(T)": 6.32}, {"member": "e⁻ + WOBr3 → WBr3 + O⁻", "ωB97M-V": 5.43, "PBE0-D3(BJ)": 5.52, "r²SCAN-D4": 5.8, "B2GP-PLYP-D3(BJ)": 5.98, "CCSD(T)": 5.71}, {"member": "e⁻ + WOBr4 → WBr4 + O⁻", "note": "ωB97M-V is 0.43 eV from CCSD(T) for this value, so the main value is unsure. CCSD(T) is unsure, since its triples move it by 0.61 eV for this value.", "ωB97M-V": 4.15, "PBE0-D3(BJ)": 4.38, "r²SCAN-D4": 4.67, "B2GP-PLYP-D3(BJ)": 4.84, "CCSD(T)": 4.58}], "agreement": {"margin": 0.05, "all methods": {"on_each_member's_sign": {"agree": 5, "disagree": 0}, "on_each_pair's_order": {"agree": 9, "disagree": 1}}, "PBE0-D3(BJ) against ωB97M-V": {"on_each_member's_sign": {"agree": 5, "disagree": 0}, "on_each_pair's_order": {"agree": 9, "disagree": 1}, "mean_difference": -0.014, "mean_absolute_difference_as_percent_of_the_mean_size": 2.7, "mean_absolute_difference_in_changes_between_members_as_percent_of_their_mean_size": 30.7}, "r²SCAN-D4 against ωB97M-V": {"on_each_member's_sign": {"agree": 5, "disagree": 0}, "on_each_pair's_order": {"agree": 9, "disagree": 1}, "mean_difference": 0.184, "mean_absolute_difference_as_percent_of_the_mean_size": 6.3, "mean_absolute_difference_in_changes_between_members_as_percent_of_their_mean_size": 45.6}, "B2GP-PLYP-D3(BJ) against ωB97M-V": {"on_each_member's_sign": {"agree": 5, "disagree": 0}, "on_each_pair's_order": {"agree": 10, "disagree": 0}, "mean_difference": 0.504, "mean_absolute_difference_as_percent_of_the_mean_size": 9.2, "mean_absolute_difference_in_changes_between_members_as_percent_of_their_mean_size": 15.1}, "CCSD(T) against ωB97M-V": {"on_each_member's_sign": {"agree": 5, "disagree": 0}, "on_each_pair's_order": {"agree": 10, "disagree": 0}, "mean_difference": 0.268, "mean_absolute_difference_as_percent_of_the_mean_size": 4.9, "mean_absolute_difference_in_changes_between_members_as_percent_of_their_mean_size": 13.1}}}, {"quantity": "the threshold at 0 K of dissociative ionisation, in eV", "methods_and_checks": ["A threshold is the least energy that an electron has to bring for the parts at rest, with no barrier or resonance calculated, and a negative one means that the step gives out energy. Single points in PySCF, in a triple-zeta basis with diffuse functions (quadruple zeta for CCSD(T)), on ωB97X-D3(BJ) structures, with a shared spin–orbit shift and, unless the value is vertical, zero-point energy. A member may never have been made. Each ion has the lowest form that any start reached. Other isomers weren't searched for, and may lie lower. The check that follows covers only the members that are marked as within it. On 16 measured thresholds of dissociative ionisation (of halomethanes, three hydrides and three carbonyls), ωB97M-V is off by a mean of 0.25 eV (2.1%), which passes the limit of 3% that was set beforehand, as do its trends."], "members": [{"member": "e⁻ + WO → W⁺ + O + 2 e⁻", "note": "The methods disagree on the spin of WO: the singlet is lower in r²SCAN-D4, by up to 0.03 eV. The relaxed WO is taken as the triplet in every method. CCSD(T) is unsure, since its triples move it by 0.89 eV for this value. Its own record has more doubts.", "ωB97M-V": 14.89, "PBE0-D3(BJ)": 14.62, "r²SCAN-D4": 14.85, "B2GP-PLYP-D3(BJ)": 15.16, "CCSD(T)": 15.04}, {"member": "e⁻ + WOBr → WBr⁺ + O + 2 e⁻", "ωB97M-V": 15.24, "PBE0-D3(BJ)": 15.16, "r²SCAN-D4": 15.49, "B2GP-PLYP-D3(BJ)": 15.47, "CCSD(T)": 15.39}, {"member": "e⁻ + WOBr2 → WBr2⁺ + O + 2 e⁻", "note": "The singlet of WOBr2 lies too close to its triplet to be sure of its spin.", "ωB97M-V": 15.51, "PBE0-D3(BJ)": 15.34, "r²SCAN-D4": 15.58, "B2GP-PLYP-D3(BJ)": 15.66, "CCSD(T)": 15.55}, {"member": "e⁻ + WOBr3 → WBr3⁺ + O + 2 e⁻", "note": "The singlet of WBr3⁺ lies too close to its triplet to be sure of its spin.", "ωB97M-V": 14.99, "PBE0-D3(BJ)": 14.84, "r²SCAN-D4": 15.08, "B2GP-PLYP-D3(BJ)": 15.17, "CCSD(T)": 15.08}, {"member": "e⁻ + WOBr4 → WBr4⁺ + O + 2 e⁻", "ωB97M-V": 13.62, "PBE0-D3(BJ)": 13.53, "r²SCAN-D4": 13.83, "B2GP-PLYP-D3(BJ)": 13.81, "CCSD(T)": 13.79}], "agreement": {"margin": 0.05, "all methods": {"on_each_member's_sign": {"agree": 5, "disagree": 0}, "on_each_pair's_order": {"agree": 9, "disagree": 0, "too_close_to_tell": 1}}, "PBE0-D3(BJ) against ωB97M-V": {"on_each_member's_sign": {"agree": 5, "disagree": 0}, "on_each_pair's_order": {"agree": 10, "disagree": 0}, "mean_difference": -0.152, "mean_absolute_difference_as_percent_of_the_mean_size": 1.0, "mean_absolute_difference_in_changes_between_members_as_percent_of_their_mean_size": 11.1}, "r²SCAN-D4 against ωB97M-V": {"on_each_member's_sign": {"agree": 5, "disagree": 0}, "on_each_pair's_order": {"agree": 10, "disagree": 0}, "mean_difference": 0.116, "mean_absolute_difference_as_percent_of_the_mean_size": 0.9, "mean_absolute_difference_in_changes_between_members_as_percent_of_their_mean_size": 17.4}, "B2GP-PLYP-D3(BJ) against ωB97M-V": {"on_each_member's_sign": {"agree": 5, "disagree": 0}, "on_each_pair's_order": {"agree": 9, "disagree": 0, "too_close_to_tell": 1}, "mean_difference": 0.204, "mean_absolute_difference_as_percent_of_the_mean_size": 1.4, "mean_absolute_difference_in_changes_between_members_as_percent_of_their_mean_size": 7.0}, "CCSD(T) against ωB97M-V": {"on_each_member's_sign": {"agree": 5, "disagree": 0}, "on_each_pair's_order": {"agree": 9, "disagree": 0, "too_close_to_tell": 1}, "mean_difference": 0.12, "mean_absolute_difference_as_percent_of_the_mean_size": 0.8, "mean_absolute_difference_in_changes_between_members_as_percent_of_their_mean_size": 7.7}}}, {"quantity": "the threshold at 0 K of dissociative attachment, with the electron on what remains, in eV", "methods_and_checks": ["A threshold is the least energy that an electron has to bring for the parts at rest, with no barrier or resonance calculated, and a negative one means that the step gives out energy. Single points in PySCF, in a triple-zeta basis with diffuse functions (quadruple zeta for CCSD(T)), on ωB97X-D3(BJ) structures, with a shared spin–orbit shift and, unless the value is vertical, zero-point energy. A member may never have been made. Each ion has the lowest form that any start reached. Other isomers weren't searched for, and may lie lower. Thresholds of attachment aren't checked against measurements."], "members": [{"member": "e⁻ + WO → W⁻ + O", "note": "The methods disagree on the spin of WO: the singlet is lower in r²SCAN-D4, by up to 0.03 eV. The relaxed WO is taken as the triplet in every method. The spin–orbit shift, which is only rough for a transition metal's ions, is 0.15 eV for this value.", "ωB97M-V": 6.25, "PBE0-D3(BJ)": 6.05, "r²SCAN-D4": 6.23, "B2GP-PLYP-D3(BJ)": 6.62, "CCSD(T)": 6.31}, {"member": "e⁻ + WOBr → WBr⁻ + O", "note": "The methods disagree on the spin of WBr⁻: the septet is lower in r²SCAN-D4, by up to 0.07 eV. The relaxed WBr⁻ is taken as the quintet in every method.", "ωB97M-V": 5.69, "PBE0-D3(BJ)": 5.92, "r²SCAN-D4": 6.3, "B2GP-PLYP-D3(BJ)": 6.16, "CCSD(T)": 5.87}, {"member": "e⁻ + WOBr2 → WBr2⁻ + O", "note": "CCSD(T) is unsure, since its triples move it by 0.68 eV for this value. The singlet of WOBr2 lies too close to its triplet to be sure of its spin. Its own record has more doubts.", "ωB97M-V": 5.57, "PBE0-D3(BJ)": 5.43, "r²SCAN-D4": 5.82, "B2GP-PLYP-D3(BJ)": 5.95, "CCSD(T)": 5.62}, {"member": "e⁻ + WOBr3 → WBr3⁻ + O", "note": "CCSD(T) is unsure, since its triples move it by 0.82 eV for this value.", "ωB97M-V": 4.78, "PBE0-D3(BJ)": 4.86, "r²SCAN-D4": 5.33, "B2GP-PLYP-D3(BJ)": 5.41, "CCSD(T)": 5.0}, {"member": "e⁻ + WOBr4 → WBr4⁻ + O", "note": "ωB97M-V is 0.44 eV from CCSD(T) for this value, so the main value is unsure. CCSD(T) is unsure, since its triples move it by 0.97 eV for this value.", "ωB97M-V": 3.14, "PBE0-D3(BJ)": 3.48, "r²SCAN-D4": 4.07, "B2GP-PLYP-D3(BJ)": 4.04, "CCSD(T)": 3.58}], "agreement": {"margin": 0.05, "all methods": {"on_each_member's_sign": {"agree": 5, "disagree": 0}, "on_each_pair's_order": {"agree": 9, "disagree": 1}}, "PBE0-D3(BJ) against ωB97M-V": {"on_each_member's_sign": {"agree": 5, "disagree": 0}, "on_each_pair's_order": {"agree": 10, "disagree": 0}, "mean_difference": 0.062, "mean_absolute_difference_as_percent_of_the_mean_size": 3.9, "mean_absolute_difference_in_changes_between_members_as_percent_of_their_mean_size": 20.3}, "r²SCAN-D4 against ωB97M-V": {"on_each_member's_sign": {"agree": 5, "disagree": 0}, "on_each_pair's_order": {"agree": 9, "disagree": 1}, "mean_difference": 0.464, "mean_absolute_difference_as_percent_of_the_mean_size": 9.3, "mean_absolute_difference_in_changes_between_members_as_percent_of_their_mean_size": 31.7}, "B2GP-PLYP-D3(BJ) against ωB97M-V": {"on_each_member's_sign": {"agree": 5, "disagree": 0}, "on_each_pair's_order": {"agree": 10, "disagree": 0}, "mean_difference": 0.55, "mean_absolute_difference_as_percent_of_the_mean_size": 10.8, "mean_absolute_difference_in_changes_between_members_as_percent_of_their_mean_size": 18.4}, "CCSD(T) against ωB97M-V": {"on_each_member's_sign": {"agree": 5, "disagree": 0}, "on_each_pair's_order": {"agree": 10, "disagree": 0}, "mean_difference": 0.19, "mean_absolute_difference_as_percent_of_the_mean_size": 3.7, "mean_absolute_difference_in_changes_between_members_as_percent_of_their_mean_size": 13.2}}}]}